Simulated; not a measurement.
{"formula": "TlScIn2F6", "space_group": "R-3", "property": "electric field gradients and quadrupole couplings", "method": {"name": "r²SCAN", "program": "dft", "known_error": "In our tests on 74 crystals, 83 quadrupole couplings of various elements lay typically 10% from the measured ones, and within 25% four times in five, though small ones can be far off."}, "notes": ["The gradients are for atoms at rest. Vzz is the tensor's principal value of largest size. A coupling is the size of eQVzz/h, for the isotope's tabulated quadrupole moment Q (Stone, IAEA, INDC(NDS)-0833, 2021).", "Spin–orbit coupling is left out, which can move the gradients at and beside Tl and In. In our tests it moved some heavy elements' by next to nothing, and Bi's in Bi₂Se₃ by over half.", "We haven't compared a gradient at Tl with measurement, so the known error doesn't cover it.", "The remaining notes are on the crystal's structure and ground state.", "The gap of a halide in r²SCAN is typically 25 to 35% too narrow, by our tests.", "With spin–orbit coupling a gap in r²SCAN is usually too narrow, so it needn't be nearer the real one than the gap without."], "values": {"sites": {"Tl": {"Vzz_1e21_V_per_m2": -4.93, "asymmetry": 0.0}, "Sc": {"Vzz_1e21_V_per_m2": -3.17, "asymmetry": 0.0, "isotope": "45Sc", "quadrupole_coupling_size_MHz": 16.9, "highest_NQR_line_MHz": 3.62}, "In": {"Vzz_1e21_V_per_m2": -9.01, "asymmetry": 0.0, "Vzz_axis": "along c", "isotope": "115In", "quadrupole_coupling_size_MHz": 168, "highest_NQR_line_MHz": 28.0}, "F": {"Vzz_1e21_V_per_m2": -2.37, "asymmetry": 0.2}}}, "structure": {"cell": {"a": 6.881, "c": 13.692}, "sites": [["Tl", "3a", 0, 0, 0], ["Sc", "3b", 0, 0, 0.5], ["In", "6c", 0, 0, 0.2621], ["F", "18f", 0.0222, 0.2364, 0.5946]], "relaxed_in": "r²SCAN", "starting_structure": "a calculated one from the Alexandria database"}, "ground_state": {"method": "r²SCAN", "program": "dft", "energy_above_hull_meV_per_atom": 76, "magnetic_order": "none"}, "notes_on_the_results": {"notes": ["By Löwdin's projections, In's p orbital along the axis of Vzz holds 0.33 electrons, and the two across it 0.19 each on average. These counts move charge from anions to cations, so they compare only between sites with like neighbours, and to about 0.03 electron. In our tests an imbalance of under 0.2 electron followed the gradient poorly."]}, "run_times": {"this_property": ["r²SCAN single point with electric field gradients (10 atoms, 6×6×6 k-mesh): 7 s on 4 vCPUs (AMD EPYC).", "r²SCAN single point (10 atoms, 6×6×6 k-mesh): 7 s on 4 vCPUs (AMD EPYC).", "Together these used 56 vCPU-seconds."]}}